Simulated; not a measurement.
{"formula": "SrMnF4", "space_group": "Cmc2_1", "property": "effective masses", "method": {"name": "r²SCAN+U without spin–orbit coupling or phonons, as the bare bands' conductivity masses, averaged over each edge's carriers at 300 K", "program": "The DFT code and BoltzTraP2 26.3.1"}, "notes": ["A carrier's mass is the harmonic mean over directions.", "The distance to the next band is the least at one k-point, among the states within 0.1 eV of the edge.", "The moments are held in their order, which a real crystal may have lost at 300 K. Another order, even of nearly the same energy, can halve or double a heavy mass.", "Values are capped at 50 mₑ. A heavier mass is only rough, and the interpolation's noise can make it far too light.", "These masses can depend strongly on the U, and with the same U two codes differed by a quarter in one of our tests. Real carriers in such a crystal may hop as small polarons, which are left out.", "The remaining notes are on the crystal's structure and ground state.", "In our tests on five chlorides and bromides, the gap in r²SCAN with a U was up to 1.5 eV too narrow. We have tested no fluoride, whose gap may be several eV too narrow.", "r²SCAN+U can choose the wrong magnetic order, or give one to a crystal that really has none."], "caution": "Some of these results are doubtful; see the notes after them.", "structure": {"cell": {"a": 4.103, "b": 15.217, "c": 5.642}, "sites": [["Sr", "4a", 0, 0.1703, 0], ["Mn", "4a", 0, 0.4166, 0.054], ["F", "4a", 0, 0.0932, 0.5908], ["F", "4a", 0, 0.296, 0.2643], ["F", "4a", 0, 0.3269, 0.7721], ["F", "4a", 0, 0.4568, 0.4256]], "relaxed_in": "r²SCAN+U (U = 1.7 eV on Mn)", "starting_structure": "a guess, made by putting other elements into a known structure and scaling its cell"}, "values": {"electron_mass_mₑ": 0.61, "electron_masses_by_direction_mₑ": {"along c": 0.6, "along b": 0.6, "along a": 0.62}, "electron_density_of_states_mass_mₑ": 0.6, "effective_density_of_conduction_states_at_300_K_per_cm3": 1.2e+19, "distance_to_the_next_conduction_band_of_its_spin_eV": 1.59, "hole_mass_mₑ": 17, "hole_masses_by_direction_mₑ": {"along a": 6.2, "along c": "over 50", "along b": "over 50"}, "hole_density_of_states_mass_mₑ": 25, "effective_density_of_valence_states_at_300_K_per_cm3": 3.1e+21, "distance_to_the_next_valence_band_of_its_spin_eV": 0.0}, "ground_state": {"method": "r²SCAN+U", "program": "dft", "energy_above_hull_meV_per_atom": 39, "magnetic_order": "antiferromagnetic"}, "notes_on_the_results": {"notes": ["Holes: 6.15 mₑ along a, 72 along c and 540 along b, with a harmonic mean of 16.8. Their density-of-states mass, with all bands and valleys, is 24.9 mₑ. Two bands of one spin meet at the edge, to within 5 meV.", "The magnetic cell is twice as large as the crystal's primitive cell. That folds the bands, so the next band can be the same one, brought from another wavevector.", "The remaining notes are on the crystal's structure and ground state.", "Another structure of this formula, one from Alexandria in space group I4_1/a, lies 9 meV per atom below the crystal."], "on_the_method": {"known_error": "We have no test on magnets or on bands as narrow as its holes', whose masses depend strongly on the functional and the U, and whose real carriers often hop as small polarons."}}, "run_times": {"this_property": ["r²SCAN+U single point with band energies, 6 runs (24 atoms, 120 k-points, spin-polarised): from 24 s (bands at 1 k-point) to 3.0 min (bands at 320 k-points) on 16 vCPUs (AMD EPYC), summing to 7.6 min.", "BoltzTraP2, band interpolation and Boltzmann transport (24 atoms, 10 bands, 437 irreducible k-points): 6 s on 4 vCPUs (AMD EPYC).", "Together these used 2.0 vCPU-hours."]}}